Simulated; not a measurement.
{"material": "amorphous Al₀.₅Si₀.₅N₁.₁₇ on monolayer WSe₂", "family": "amorphous insulators on monolayer channels", "design": {"channel": "WSe2", "host": "Al", "guest": "Si", "share": 0.5, "nitrogen": 1}, "what": "one periodic stack of amorphous Al₀.₅Si₀.₅N₁.₁₇ and monolayer WSe₂, with two interfaces", "formula": "Al37W12H8N89Se24Si37", "method": "A stack is periodic, with one perfect trigonal prismatic sheet of 12 formula units between the two faces of a film of the insulator. The film was melted and quenched alone by the learned potential PET-MAD, with every mass set to 25 u, and four hydrogens on each face, which extra anions balance (two H₂O in an oxide). Restraints kept it within 21 Å, the anions apart, and each hydrogen on an anion near its face. That potential, with D3's dispersion, laid the sheet on the film and set the stack's height. Then r²SCAN+rVV10 relaxed its atoms for up to about eight steps at Γ, and r²SCAN at one other k-point lined up the sheet and the film's middle by the potentials at their atoms. The insulator's edges are medians over 5 cells of the glass alone, which PET-MAD quenched and r²SCAN relaxed. They are from PBE0 with 1/ε∞ of exact exchange, in one snapshot of PET-MAD's zero-point and 300 K vibrations. The sheet is cut from the 2H crystal, as r²SCAN+rVV10 relaxes that. Its edges are the free sheet's in HSE06, each moved as spin–orbit coupling moves r²SCAN's. The code is our DFT code, but for the crystal, the spin–orbit shifts and the glass's ε∞, which are VASP's.", "check_against_measurements": {"summary": "This method failed its check, against 20 barriers for holes by photoemission on MoS₂ and WS₂ of one or more layers. A change of insulator was 1.31 eV off (root mean square), where 0.5 was allowed and predicting no change gives 1.28. The values were 1.0 eV off, and the worst, one each of TiO₂ and ZnO, 2.5 eV. Three changes of channel on silica were 0.95 eV off, against 0.57. Six conduction edges by internal photoemission were from 0.4 eV too low to 1.4 eV too high. These figures are from before hydrogen was tethered to the anions in the melt. The channel's gap, which the barrier for electrons subtracts, is unchecked, as are the density, the permittivity and the bonds.", "properties": {}}, "caveats": ["The barriers rest on the dipoles of the film's faces, which the potential and the assumed amount of hydrogen set, and the standard errors leave that out. The potential feels no long-range field, and nothing keeps a film unpolarised. So a stack's barriers are for the film's middle, between faces whose own can differ by 2 eV. An insulator that is grown on a sheet may meet it quite differently, and its screening of the sheet's gap isn't included.", "A stack has a gap if r²SCAN gives it over 0.3 eV at its one k-point. The others are averaged in, and the mean is unsound if they are the majority.", "By our own rule, a cell is partly crystallised if its cations' strongest Bragg peak is over half a perfect crystal's. Glassy ones have 0.15 to 0.4 of it, and some lie between.", "The hybrid's gaps of these glasses can miss those of real films by about 2 eV either way. Silica's is 9.9 eV against a measured 8.9 (Afanas'ev and Stesmans, 2000).", "The quick quench leaves defects in some films, such as molecules of water, or silicon with under four anions."], "this_stack": {"electron_barrier_ev": 0.979, "hole_barrier_ev": 1.521, "r2scan_gap_at_one_k_point_ev": 2.218}, "mean_of_all_stacks": {"electron_barrier_ev": 1.005, "hole_barrier_ev": 1.495, "percent_with_a_gap": 93.75}, "partly_crystallised": false, "strongest_bragg_peak_of_the_cations": 0.146, "closest_pair_across_without_hydrogen": {"atoms": "Se–N", "angstrom": 3.22}, "hydrogens_on_no_anion": 0, "oxygens_with_two_or_more_hydrogens": 0, "silicons_with_under_four_anions": 3, "quench_ps": 14.4, "structure_from_learned_potential": {"lattice_angstrom": [[11.424, 0.0, 0.0], [-5.712, 9.894, 0.0], [0.0, 0.0, 26.517]], "sites_fractional": [["W", 0.1744, 0.6784, 0.0626], ["Se", 0.8417, 0.3461, 0.9989], ["Se", 0.8411, 0.3476, 0.1232], ["W", 0.3418, 0.0125, 0.0621], ["Se", 0.009, 0.6799, 0.9994], ["Se", 0.0075, 0.6787, 0.1254], ["W", 0.1746, 0.1797, 0.0625], ["Se", 0.8401, 0.8443, 0.0004], ["Se", 0.8428, 0.8467, 0.1265], ["W", 0.3403, 0.5106, 0.0641], ["Se", 0.0077, 0.1781, 0.9997], ["Se", 0.0077, 0.1797, 0.1252], ["W", 0.5093, 0.8464, 0.0635], ["Se", 0.1772, 0.5129, 0.9999], ["Se", 0.1726, 0.5115, 0.1257], ["W", 0.5077, 0.345, 0.0624], ["Se", 0.1742, 0.0122, 0.9997], ["Se", 0.1745, 0.013, 0.1244], ["W", 0.6769, 0.6784, 0.0643], ["Se", 0.3411, 0.3464, 0.9999], ["Se", 0.3413, 0.3438, 0.1261], ["W", 0.8411, 0.012, 0.0629], ["Se", 0.5099, 0.6766, 0.0035], ["Se", 0.5089, 0.6793, 0.1268], ["W", 0.6742, 0.1788, 0.0617], ["Se", 0.3425, 0.8447, 0.0001], ["Se", 0.3415, 0.8457, 0.125], ["W", 0.8414, 0.5138, 0.0616], ["Se", 0.5075, 0.1788, 0.9991], ["Se", 0.5083, 0.1783, 0.1251], ["W", 0.0074, 0.8451, 0.0626], ["Se", 0.6739, 0.5129, 0.9996], ["Se", 0.6749, 0.5097, 0.1255], ["W", 0.0086, 0.346, 0.0619], ["Se", 0.6743, 0.0104, 0.9997], ["Se", 0.6753, 0.0148, 0.1252], ["Al", 0.049, 0.323, 0.5726], ["Si", 0.7902, 0.671, 0.2876], ["N", 0.4329, 0.6755, 0.5926], ["N", 0.987, 0.8234, 0.8081], ["Al", 0.0994, 0.8186, 0.4694], ["N", 0.917, 0.9917, 0.5371], ["Si", 0.5062, 0.1428, 0.7248], ["N", 0.4206, 0.9106, 0.8367], ["Al", 0.5666, 0.3961, 0.8155], ["N", 0.3685, 0.9964, 0.4036], ["N", 0.0575, 0.2552, 0.7103], ["N", 0.7414, 0.8791, 0.6188], ["Al", 0.7647, 0.3572, 0.7846], ["Al", 0.7129, 0.1728, 0.4491], ["N", 0.3687, 0.3077, 0.7748], ["Al", 0.3177, 0.0937, 0.5338], ["N", 0.3969, 0.2428, 0.3836], ["Si", 0.4208, 0.9118, 0.4426], ["Si", 0.6118, 0.8225, 0.2678], ["Si", 0.3988, 0.2291, 0.643], ["N", 0.6501, 0.2357, 0.3989], ["N", 0.6277, 0.2529, 0.8342], ["N", 0.2489, 0.9223, 0.2364], ["Al", 0.0155, 0.9389, 0.5781], ["Si", 0.6521, 0.1937, 0.3381], ["N", 0.2942, 0.374, 0.4277], ["N", 0.9631, 0.5532, 0.3706], ["N", 0.4531, 0.2984, 0.2724], ["Si", 0.1791, 0.7153, 0.6856], ["N", 0.5593, 0.7658, 0.7069], ["Al", 0.3816, 0.5492, 0.8529], ["Si", 0.8039, 0.5, 0.4793], ["N", 0.5588, 0.6302, 0.4288], ["N", 0.7876, 0.1622, 0.3315], ["Si", 0.6643, 0.7022, 0.7286], ["N", 0.8626, 0.1481, 0.4371], ["Al", 0.7224, 0.151, 0.617], ["N", 0.7578, 0.5272, 0.8069], ["N", 0.4524, 0.7833, 0.274], ["N", 0.5412, 0.058, 0.4765], ["Si", 0.907, 0.1686, 0.3718], ["N", 0.72, 0.7728, 0.2872], ["Si", 0.8555, 0.9321, 0.6667], ["N", 0.5606, 0.0391, 0.7499], ["N", 0.6556, 0.948, 0.8271], ["Al", 0.7622, 0.4462, 0.374], ["Si", 0.2747, 0.2098, 0.4312], ["N", 0.7958, 0.2366, 0.2279], ["N", 0.4322, 0.1069, 0.6645], ["Al", 0.4758, 0.17, 0.4257], ["N", 0.0557, 0.7536, 0.6997], ["N", 0.1095, 0.5467, 0.6644], ["Si", 0.1146, 0.9207, 0.2669], ["N", 0.1147, 0.5061, 0.4553], ["N", 0.8072, 0.2387, 0.6767], ["Si", 0.3938, 0.6693, 0.7392], ["Al", 0.9136, 0.4232, 0.6539], ["N", 0.8199, 0.522, 0.6701], ["Al", 0.7245, 0.6574, 0.4085], ["N", 0.0985, 0.0862, 0.4365], ["Al", 0.2447, 0.6072, 0.6033], ["N", 0.7047, 0.0522, 0.5551], ["N", 0.0733, 0.2857, 0.5083], ["Al", 0.5775, 0.3591, 0.5727], ["N", 0.9431, 0.7611, 0.6038], ["Al", 0.0888, 0.5095, 0.3865], ["Al", 0.0443, 0.0051, 0.8183], ["Al", 0.4089, 0.6463, 0.4207], ["N", 0.8235, 0.3524, 0.4792], ["N", 0.7326, 0.7705, 0.7888], ["N", 0.8345, 0.7818, 0.6978], ["N", 0.2959, 0.264, 0.681], ["Si", 0.9676, 0.6973, 0.3519], ["Si", 0.9106, 0.6962, 0.6631], ["Si", 0.6236, 0.3997, 0.2731], ["N", 0.9126, 0.3457, 0.5912], ["Al", 0.3715, 0.9065, 0.769], ["Al", 0.1018, 0.1166, 0.3091], ["Si", 0.2753, 0.1342, 0.7723], ["Si", 0.6468, 0.8051, 0.4497], ["N", 0.563, 0.9687, 0.6456], ["Al", 0.8641, 0.9491, 0.2792], ["N", 0.4453, 0.7032, 0.8916], ["N", 0.6265, 0.2211, 0.5712], ["Si", 0.8256, 0.6951, 0.8069], ["N", 0.2632, 0.8179, 0.3285], ["N", 0.4539, 0.4293, 0.859], ["N", 0.1487, 0.9292, 0.5337], ["N", 0.9423, 0.6604, 0.4861], ["N", 0.236, 0.2891, 0.3215], ["N", 0.1599, 0.646, 0.5525], ["N", 0.3485, 0.613, 0.4908], ["N", 0.3524, 0.2252, 0.5815], ["N", 0.3607, 0.0593, 0.7618], ["Si", 0.7537, 0.9314, 0.5554], ["N", 0.4019, 0.9875, 0.5655], ["N", 0.3242, 0.5085, 0.7159], ["N", 0.4342, 0.6733, 0.7998], ["Al", 0.8949, 0.6505, 0.5522], ["N", 0.8855, 0.2862, 0.7785], ["N", 0.1916, 0.3703, 0.8379], ["Si", 0.4986, 0.8073, 0.841], ["Si", 0.887, 0.2039, 0.722], ["N", 0.8101, 0.8452, 0.4258], ["N", 0.7315, 0.9781, 0.2492], ["N", 0.2798, 0.5628, 0.3663], ["N", 0.2589, 0.7987, 0.467], ["Al", 0.2243, 0.4291, 0.4789], ["Al", 0.7946, 0.3451, 0.5478], ["N", 0.9352, 0.0731, 0.8207], ["N", 0.3003, 0.7508, 0.7318], ["N", 0.0337, 0.0106, 0.2525], ["Si", 0.3011, 0.3128, 0.8356], ["N", 0.5786, 0.5269, 0.7208], ["Si", 0.4164, 0.9684, 0.6314], ["N", 0.466, 0.4854, 0.5295], ["Si", 0.2114, 0.6452, 0.4933], ["Al", 0.3433, 0.3841, 0.5798], ["N", 0.2209, 0.0408, 0.3209], ["N", 0.9777, 0.7678, 0.2918], ["Si", 0.9734, 0.9519, 0.401], ["N", 0.3821, 0.2105, 0.4775], ["Al", 0.5581, 0.8004, 0.634], ["Si", 0.5648, 0.0665, 0.5402], ["N", 0.7063, 0.5459, 0.2463], ["N", 0.0605, 0.8474, 0.3933], ["N", 0.808, 0.0129, 0.7239], ["N", 0.1159, 0.0514, 0.7458], ["Al", 0.971, 0.3336, 0.4636], ["Al", 0.5928, 0.072, 0.8196], ["Si", 0.7175, 0.1082, 0.2708], ["N", 0.5576, 0.0764, 0.2912], ["N", 0.6216, 0.3129, 0.7351], ["N", 0.7471, 0.4824, 0.5435], ["N", 0.6953, 0.3497, 0.3144], ["N", 0.5143, 0.8345, 0.4238], ["N", 0.2251, 0.1269, 0.8385], ["Al", 0.332, 0.708, 0.3247], ["Si", 0.3962, 0.4117, 0.7218], ["N", 0.7898, 0.6261, 0.3511], ["N", 0.2696, 0.8128, 0.6343], ["Si", 0.1183, 0.1491, 0.6924], ["N", 0.9453, 0.0406, 0.3486], ["N", 0.6369, 0.7935, 0.5159], ["N", 0.2081, 0.412, 0.6068], ["Si", 0.7854, 0.9518, 0.7949], ["N", 0.5486, 0.38, 0.6393], ["Al", 0.224, 0.8282, 0.5661], ["Al", 0.3892, 0.9256, 0.2758], ["N", 0.0506, 0.3297, 0.3756], ["Si", 0.3469, 0.2255, 0.3241], ["Si", 0.6537, 0.4388, 0.6903], ["Al", 0.5017, 0.4532, 0.4601], ["Al", 0.9832, 0.1071, 0.4834], ["Si", 0.2202, 0.3829, 0.368], ["Al", 0.1698, 0.4227, 0.6784], ["N", 0.6855, 0.4869, 0.4373], ["Al", 0.6258, 0.9609, 0.709], ["Si", 0.4818, 0.6504, 0.5348], ["Al", 0.0223, 0.8597, 0.7388], ["Si", 0.2379, 0.9282, 0.3635], ["Al", 0.0196, 0.2629, 0.811], ["N", 0.0214, 0.0313, 0.6468], ["H", 0.4055, 0.3265, 0.2468], ["H", 0.2514, 0.9291, 0.1983], ["H", 0.8301, 0.3315, 0.2409], ["H", 0.8687, 0.2339, 0.2071], ["H", 0.2719, 0.0951, 0.863], ["H", 0.3513, 0.8923, 0.864], ["H", 0.6613, 0.2779, 0.8707], ["H", 0.4657, 0.7277, 0.9281]]}, "structure_after_r2scan": {"lattice_angstrom": [[11.424, 0.0, 0.0], [-5.712, 9.894, 0.0], [0.0, 0.0, 26.517]], "sites_fractional": [["W", 0.2782, 0.7395, 0.0608], ["Se", 0.9453, 0.4057, 0.9972], ["Se", 0.9448, 0.4066, 0.123], ["W", 0.446, 0.0733, 0.06], ["Se", 0.1127, 0.7395, 0.997], ["Se", 0.1106, 0.7388, 0.1234], ["W", 0.2786, 0.2411, 0.06], ["Se", 0.9449, 0.9053, 0.9971], ["Se", 0.946, 0.9061, 0.1236], ["W", 0.4451, 0.5728, 0.0613], ["Se", 0.1116, 0.2395, 0.9969], ["Se", 0.1114, 0.2386, 0.1236], ["W", 0.612, 0.9064, 0.061], ["Se", 0.277, 0.5713, 0.9985], ["Se", 0.2773, 0.5723, 0.124], ["W", 0.6117, 0.4065, 0.0604], ["Se", 0.2787, 0.0735, 0.9971], ["Se", 0.2789, 0.0743, 0.122], ["W", 0.7798, 0.7393, 0.0609], ["Se", 0.4455, 0.4081, 0.9975], ["Se", 0.445, 0.4058, 0.1239], ["W", 0.9457, 0.0723, 0.0601], ["Se", 0.6136, 0.7397, 0.999], ["Se", 0.6129, 0.7399, 0.1243], ["W", 0.7782, 0.2394, 0.0601], ["Se", 0.4455, 0.9058, 0.9976], ["Se", 0.4452, 0.907, 0.1239], ["W", 0.9452, 0.573, 0.0598], ["Se", 0.612, 0.2401, 0.997], ["Se", 0.6118, 0.2397, 0.1233], ["W", 0.1114, 0.9054, 0.06], ["Se", 0.7783, 0.5729, 0.9972], ["Se", 0.7794, 0.5723, 0.1236], ["W", 0.1111, 0.4049, 0.0606], ["Se", 0.778, 0.072, 0.9973], ["Se", 0.7799, 0.0732, 0.1229], ["Al", 0.028, 0.3141, 0.5726], ["Si", 0.7689, 0.66, 0.2868], ["N", 0.4105, 0.6619, 0.5933], ["N", 0.9657, 0.8095, 0.8084], ["Al", 0.0758, 0.8045, 0.4698], ["N", 0.8946, 0.9779, 0.5374], ["Si", 0.4837, 0.1276, 0.7261], ["N", 0.3994, 0.8947, 0.8391], ["Al", 0.5484, 0.3818, 0.8191], ["N", 0.3487, 0.9835, 0.4023], ["N", 0.0357, 0.2411, 0.7104], ["N", 0.7187, 0.8626, 0.6192], ["Al", 0.7436, 0.3413, 0.7853], ["Al", 0.6903, 0.1612, 0.449], ["N", 0.3446, 0.292, 0.7748], ["Al", 0.2956, 0.0797, 0.5342], ["N", 0.3738, 0.2296, 0.3837], ["Si", 0.3989, 0.8991, 0.4422], ["Si", 0.5917, 0.8141, 0.2679], ["Si", 0.3771, 0.2154, 0.644], ["N", 0.6273, 0.2237, 0.3993], ["N", 0.6062, 0.2377, 0.8356], ["N", 0.228, 0.9125, 0.2355], ["Al", 0.9927, 0.9246, 0.5783], ["Si", 0.6283, 0.1819, 0.3383], ["N", 0.2712, 0.3612, 0.4276], ["N", 0.9397, 0.5408, 0.3711], ["N", 0.4288, 0.2858, 0.272], ["Si", 0.1573, 0.7016, 0.6867], ["N", 0.537, 0.7515, 0.7081], ["Al", 0.3608, 0.5344, 0.8543], ["Si", 0.7804, 0.4867, 0.4793], ["N", 0.5372, 0.6175, 0.4291], ["N", 0.7644, 0.151, 0.3316], ["Si", 0.6424, 0.6876, 0.7296], ["N", 0.8406, 0.1369, 0.4374], ["Al", 0.7017, 0.1377, 0.6174], ["N", 0.737, 0.5127, 0.8076], ["N", 0.431, 0.772, 0.274], ["N", 0.5188, 0.0446, 0.4769], ["Si", 0.8842, 0.157, 0.3718], ["N", 0.7008, 0.7636, 0.2852], ["Si", 0.8328, 0.9172, 0.6672], ["N", 0.5367, 0.0227, 0.7514], ["N", 0.6344, 0.9338, 0.8274], ["Al", 0.7395, 0.4347, 0.374], ["Si", 0.2517, 0.197, 0.4312], ["N", 0.7747, 0.2324, 0.2286], ["N", 0.4089, 0.0921, 0.6659], ["Al", 0.4526, 0.1567, 0.4254], ["N", 0.0335, 0.7404, 0.7], ["N", 0.0888, 0.5336, 0.6651], ["Si", 0.0933, 0.9095, 0.2671], ["N", 0.0917, 0.4936, 0.4554], ["N", 0.7867, 0.2248, 0.6772], ["Si", 0.3715, 0.6549, 0.7406], ["Al", 0.8926, 0.41, 0.6544], ["N", 0.7986, 0.5078, 0.671], ["Al", 0.7024, 0.6445, 0.4086], ["N", 0.0756, 0.0732, 0.4367], ["Al", 0.2229, 0.595, 0.6044], ["N", 0.6807, 0.0361, 0.5564], ["N", 0.0519, 0.2742, 0.5086], ["Al", 0.5533, 0.3425, 0.5737], ["N", 0.9189, 0.7464, 0.6043], ["Al", 0.066, 0.4974, 0.3866], ["Al", 0.023, 0.9907, 0.8195], ["Al", 0.3873, 0.634, 0.4203], ["N", 0.8004, 0.3397, 0.4796], ["N", 0.7114, 0.7564, 0.7896], ["N", 0.8126, 0.7678, 0.6988], ["N", 0.2733, 0.2502, 0.6813], ["Si", 0.9453, 0.6852, 0.3517], ["Si", 0.8882, 0.6817, 0.6636], ["Si", 0.5995, 0.3882, 0.2732], ["N", 0.8898, 0.333, 0.5915], ["Al", 0.3492, 0.8913, 0.7711], ["Al", 0.0795, 0.1048, 0.3092], ["Si", 0.2528, 0.1186, 0.7733], ["Si", 0.6242, 0.7918, 0.4496], ["N", 0.5418, 0.9549, 0.6468], ["Al", 0.8434, 0.9402, 0.2775], ["N", 0.4344, 0.6887, 0.8935], ["N", 0.6048, 0.207, 0.5718], ["Si", 0.8044, 0.6808, 0.808], ["N", 0.2387, 0.8045, 0.3273], ["N", 0.4324, 0.4144, 0.8597], ["N", 0.1266, 0.9152, 0.5344], ["N", 0.9172, 0.6477, 0.4869], ["N", 0.2133, 0.2764, 0.3217], ["N", 0.1412, 0.6343, 0.5527], ["N", 0.3265, 0.6008, 0.4905], ["N", 0.3346, 0.2135, 0.5819], ["N", 0.3388, 0.0442, 0.7635], ["Si", 0.7312, 0.9169, 0.5559], ["N", 0.3799, 0.9732, 0.5665], ["N", 0.3026, 0.4948, 0.7168], ["N", 0.4106, 0.6593, 0.8016], ["Al", 0.8649, 0.6371, 0.5522], ["N", 0.8648, 0.2718, 0.7794], ["N", 0.172, 0.3579, 0.8391], ["Si", 0.4795, 0.793, 0.843], ["Si", 0.8661, 0.1899, 0.7226], ["N", 0.7874, 0.8325, 0.4252], ["N", 0.7097, 0.9698, 0.2486], ["N", 0.2578, 0.551, 0.3662], ["N", 0.2359, 0.7856, 0.4661], ["Al", 0.2018, 0.4173, 0.4785], ["Al", 0.7718, 0.3325, 0.5482], ["N", 0.9141, 0.0592, 0.8216], ["N", 0.2777, 0.7362, 0.7333], ["N", 0.0135, 0.0004, 0.2525], ["Si", 0.2802, 0.299, 0.8356], ["N", 0.5574, 0.513, 0.7213], ["Si", 0.3953, 0.9546, 0.6325], ["N", 0.4424, 0.4723, 0.5298], ["Si", 0.19, 0.6334, 0.4931], ["Al", 0.3198, 0.37, 0.58], ["N", 0.197, 0.0285, 0.3217], ["N", 0.9565, 0.7554, 0.2914], ["Si", 0.9508, 0.9399, 0.4006], ["N", 0.359, 0.1962, 0.4777], ["Al", 0.536, 0.7862, 0.6347], ["Si", 0.5425, 0.0529, 0.5407], ["N", 0.684, 0.5337, 0.246], ["N", 0.0378, 0.8349, 0.3934], ["N", 0.7859, 0.9989, 0.7248], ["N", 0.0938, 0.0372, 0.7465], ["Al", 0.9483, 0.3216, 0.464], ["Al", 0.5701, 0.0563, 0.8212], ["Si", 0.6964, 0.1005, 0.2702], ["N", 0.5354, 0.0648, 0.291], ["N", 0.6004, 0.2973, 0.7359], ["N", 0.7205, 0.4674, 0.5434], ["N", 0.6692, 0.3377, 0.3151], ["N", 0.4927, 0.8218, 0.424], ["N", 0.2034, 0.1133, 0.8396], ["Al", 0.3088, 0.6954, 0.3239], ["Si", 0.3745, 0.3977, 0.7222], ["N", 0.7672, 0.6147, 0.3506], ["N", 0.2484, 0.799, 0.6354], ["Si", 0.0963, 0.1352, 0.6931], ["N", 0.9223, 0.0289, 0.3483], ["N", 0.6141, 0.7798, 0.5161], ["N", 0.1858, 0.3985, 0.6076], ["Si", 0.7649, 0.9385, 0.7954], ["N", 0.5273, 0.3653, 0.6406], ["Al", 0.2018, 0.8144, 0.5672], ["Al", 0.3676, 0.914, 0.2749], ["N", 0.0278, 0.3178, 0.3752], ["Si", 0.3241, 0.2128, 0.3243], ["Si", 0.6325, 0.4239, 0.6914], ["Al", 0.48, 0.441, 0.4608], ["Al", 0.9606, 0.095, 0.4839], ["Si", 0.1972, 0.3704, 0.3681], ["Al", 0.1486, 0.4086, 0.6789], ["N", 0.6625, 0.474, 0.4369], ["Al", 0.6034, 0.9462, 0.7104], ["Si", 0.4585, 0.637, 0.535], ["Al", 0.9993, 0.8464, 0.7391], ["Si", 0.2157, 0.9155, 0.3632], ["Al", 0.9981, 0.2497, 0.8135], ["N", 0.9988, 0.0169, 0.6475], ["H", 0.3806, 0.3148, 0.247], ["H", 0.2507, 0.9679, 0.2033], ["H", 0.8086, 0.3273, 0.2414], ["H", 0.8427, 0.2306, 0.2047], ["H", 0.2491, 0.083, 0.8653], ["H", 0.3302, 0.8777, 0.8662], ["H", 0.6413, 0.2617, 0.8718], ["H", 0.4693, 0.7119, 0.929]]}, "definitions": "The barrier for holes is the channel's valence edge less the insulator's, and that for electrons is the insulator's conduction edge less the channel's. By our own rule, the glass's valence edge passes over one filled level for every 20 anions, which in oxides usually puts it 0.2 to 0.7 eV under the highest, and with nitrogen can put it further. Its conduction edge passes over up to as many empty levels that are spread over fewer than ten atoms.", "run_times": ["r²SCAN and HSE06 on the channel in our DFT code, 2 runs (3 to 12 atoms): 24 to 45 s each on 16 vCPUs (AMD EPYC, Intel Xeon).", "melt, quench and vibrations of the glass with PET-MAD, 6 runs (130 atoms): 1,259 to 3,785 s each on 4 vCPUs (AMD EPYC, Intel Xeon).", "r²SCAN relaxation of the glass in our DFT code, 5 runs (130 atoms): 117 to 394 s each on 16 vCPUs (AMD EPYC, Intel Xeon).", "levels of the glass in our DFT code, once with HSE06 and twice with dielectric-dependent PBE0, 5 runs (130 atoms): 137 to 277 s each on 16 vCPUs (AMD EPYC, Intel Xeon).", "r²SCAN relaxation of the glass in our DFT code, with no result: 255 s on 16 vCPUs (Intel Xeon).", "melt and quench of the film with PET-MAD, 16 runs (171 atoms): 2,177 to 3,302 s each on 4 vCPUs (AMD EPYC).", "relaxation of the sheet on the film with PET-MAD and D3, 16 runs (207 atoms): 359 to 943 s each on 4 vCPUs (AMD EPYC).", "r²SCAN+rVV10 relaxation of the stack in our DFT code, 16 runs (207 atoms): 64 to 144 s each on 16 vCPUs (AMD EPYC, Intel Xeon)."]}